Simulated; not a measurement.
{"material": "amorphous Zn₀.₉Y₀.₁O₁.₀₅ on 4H-SiC", "family": "amorphous insulators on GaN and silicon carbide", "design": {"channel": "4H-SiC", "host": "Zn", "guest": "Y", "share": 0.1, "nitrogen": 0}, "what": "one periodic stack of amorphous Zn₀.₉Y₀.₁O₁.₀₅ and 4H-SiC(0001), with two interfaces", "formula": "Y6Zn55C120H24O76Si120", "method": "Quenched from the melt with the learned potential PET-MAD, and partly relaxed in r²SCAN with the channel's inner planes held. The barriers use this stack's line-up, HSE06 edges for the channel, and dielectric-dependent PBE0 edges for the vibrating glass. The channel is two mirrored halves, whose backs are capped with hydrogen and face each other across a gap.", "check_against_measurements": {"summary": "Barriers for holes were compared with 18 photoemission values from three groups, mostly of simple oxides on GaN. A change of insulator within one group's values was 0.63 eV off, against 1.03 eV for predicting no change, but among the metal oxides alone it was hardly better than predicting no change. Barriers for electrons failed the same check (1.6 eV off, no better than no change), and oxynitrides, the interface's own dipole and the other properties are unchecked.", "properties": {"barrier for holes": {"bar": "missed, with an error in a change of 0.63 eV, where 0.5 was allowed and predicting no change gives 1.03", "least_change_taken_as_resolved": "0.65 eV"}}, "failed": {"barrier for electrons": "an error in a change of 1.63 eV, against a bar of 0.50 and 1.60 for predicting no change"}}, "known_limit": "Against 12 measured cases on GaN and SiC, ten of this method's conduction edges were within about 0.8 eV, as often high as low. MgO's was about 3 eV too low, and that of an oxide of Al and Ti 1.5 eV too high. So a change in the barrier for electrons between insulators was no better than predicting none.", "caveats": ["By our own rule, a cell is partly crystallised if its cations' strongest Bragg peak is over half a perfect crystal's. Glassy ones have 0.15 to 0.4 of it, and some lie between.", "The hybrid's gaps of these glasses can miss those of real films by about 2 eV either way. Silica's is 9.9 eV against a measured 8.9 (Afanas'ev and Stesmans, 2000), and MgO's barriers on GaN are 2.3 eV for holes and 0.1 for electrons, against a measured 1.2 and 2.8 (Supardan and colleagues, 2019)."], "quench_ps": 14.1, "partly_crystallised": false, "strongest_bragg_peak_of_the_cations": 0.275, "barriers_ev": {"electrons": -1.664, "holes": 1.74}, "r2scan_gap_at_one_k_point_ev": 1.181, "largest_force_left_ev_angstrom": 0.069, "structure_from_learned_potential": {"lattice_angstrom": [[9.228, 5.328, 0.0], [-9.228, 5.328, 0.0], [0.0, 0.0, 48.489]], "sites_fractional": [["Si", 0.0009, 0.5025, 0.5645], ["Si", 0.167, 0.8374, 0.566], ["Si", 0.0011, 0.0027, 0.5644], ["Si", 0.1699, 0.3413, 0.566], ["Si", 0.3329, 0.6698, 0.5658], ["Si", 0.334, 0.1722, 0.5652], ["Si", 0.5021, 0.5066, 0.5676], ["Si", 0.6681, 0.838, 0.5644], ["Si", 0.4994, 0.0048, 0.5662], ["Si", 0.6713, 0.3382, 0.5654], ["Si", 0.8337, 0.6698, 0.5647], ["Si", 0.834, 0.1675, 0.5655], ["C", 0.1673, 0.6706, 0.5527], ["C", 0.333, 0.0032, 0.5527], ["C", 0.1671, 0.1716, 0.5526], ["C", 0.3358, 0.5049, 0.5527], ["C", 0.4999, 0.8374, 0.5529], ["C", 0.5028, 0.339, 0.5533], ["C", 0.6673, 0.6703, 0.5524], ["C", 0.8348, 0.0031, 0.5518], ["C", 0.6677, 0.1687, 0.5526], ["C", 0.8354, 0.5039, 0.5519], ["C", 0.0016, 0.8364, 0.5521], ["C", 0.9999, 0.3353, 0.5525], ["Si", 0.1668, 0.6674, 0.5135], ["Si", 0.3332, 0.0003, 0.5136], ["Si", 0.1668, 0.1678, 0.5135], ["Si", 0.334, 0.5008, 0.5138], ["Si", 0.4997, 0.8339, 0.5136], ["Si", 0.5005, 0.3347, 0.5139], ["Si", 0.6663, 0.6668, 0.5135], ["Si", 0.8335, 0.0005, 0.5131], ["Si", 0.6666, 0.1668, 0.5136], ["Si", 0.8336, 0.5005, 0.5132], ["Si", 0.0005, 0.8338, 0.5132], ["Si", 0.9998, 0.3334, 0.5134], ["C", 0.1667, 0.5, 0.5004], ["C", 0.3333, 0.8333, 0.5004], ["C", 0.1667, 1.0, 0.5004], ["C", 0.3333, 0.3333, 0.5004], ["C", 0.5, 0.6667, 0.5004], ["C", 0.5, 0.1667, 0.5004], ["C", 0.6667, 0.5, 0.5004], ["C", 0.8333, 0.8333, 0.5004], ["C", 0.6667, 1.0, 0.5004], ["C", 0.8333, 0.3333, 0.5004], ["C", 0.0, 0.6667, 0.5004], ["C", 0.0, 0.1667, 0.5004], ["Si", 0.1667, 0.5, 0.4613], ["Si", 0.3333, 0.8333, 0.4613], ["Si", 0.1667, 1.0, 0.4613], ["Si", 0.3333, 0.3333, 0.4613], ["Si", 0.5, 0.6667, 0.4613], ["Si", 0.5, 0.1667, 0.4613], ["Si", 0.6667, 0.5, 0.4613], ["Si", 0.8333, 0.8333, 0.4613], ["Si", 0.6667, 1.0, 0.4613], ["Si", 0.8333, 0.3333, 0.4613], ["Si", 0.0, 0.6667, 0.4613], ["Si", 0.0, 0.1667, 0.4613], ["C", 0.1667, 0.6667, 0.4483], ["C", 0.3333, 0.0, 0.4483], ["C", 0.1667, 0.1667, 0.4483], ["C", 0.3333, 0.5, 0.4483], ["C", 0.5, 0.8333, 0.4483], ["C", 0.5, 0.3333, 0.4483], ["C", 0.6667, 0.6667, 0.4483], ["C", 0.8333, 0.0, 0.4483], ["C", 0.6667, 0.1667, 0.4483], ["C", 0.8333, 0.5, 0.4483], ["C", 0.0, 0.8333, 0.4483], ["C", 0.0, 0.3333, 0.4483], ["Si", 0.1667, 0.6667, 0.4094], ["Si", 0.3333, 0.0, 0.4094], ["Si", 0.1667, 0.1667, 0.4094], ["Si", 0.3333, 0.5, 0.4094], ["Si", 0.5, 0.8333, 0.4094], ["Si", 0.5, 0.3333, 0.4094], ["Si", 0.6667, 0.6667, 0.4094], ["Si", 0.8333, 0.0, 0.4094], ["Si", 0.6667, 0.1667, 0.4094], ["Si", 0.8333, 0.5, 0.4094], ["Si", 0.0, 0.8333, 0.4094], ["Si", 0.0, 0.3333, 0.4094], ["C", 1.0, 0.5, 0.3965], ["C", 0.1667, 0.8333, 0.3965], ["C", 0.0, 0.0, 0.3965], ["C", 0.1667, 0.3333, 0.3965], ["C", 0.3333, 0.6667, 0.3965], ["C", 0.3333, 0.1667, 0.3965], ["C", 0.5, 0.5, 0.3965], ["C", 0.6667, 0.8333, 0.3965], ["C", 0.5, 1.0, 0.3965], ["C", 0.6667, 0.3333, 0.3965], ["C", 0.8333, 0.6667, 0.3965], ["C", 0.8333, 0.1667, 0.3965], ["Si", 1.0, 0.5, 0.3575], ["Si", 0.1667, 0.8333, 0.3575], ["Si", 0.0, 0.0, 0.3575], ["Si", 0.1667, 0.3333, 0.3575], ["Si", 0.3333, 0.6667, 0.3575], ["Si", 0.3333, 0.1667, 0.3575], ["Si", 0.5, 0.5, 0.3575], ["Si", 0.6667, 0.8333, 0.3575], ["Si", 0.5, 1.0, 0.3575], ["Si", 0.6667, 0.3333, 0.3575], ["Si", 0.8333, 0.6667, 0.3575], ["Si", 0.8333, 0.1667, 0.3575], ["C", 0.1667, 0.6667, 0.3445], ["C", 0.3333, 0.0, 0.3445], ["C", 0.1667, 0.1667, 0.3445], ["C", 0.3333, 0.5, 0.3445], ["C", 0.5, 0.8333, 0.3445], ["C", 0.5, 0.3333, 0.3445], ["C", 0.6667, 0.6667, 0.3445], ["C", 0.8333, 0.0, 0.3445], ["C", 0.6667, 0.1667, 0.3445], ["C", 0.8333, 0.5, 0.3445], ["C", 0.0, 0.8333, 0.3445], ["C", 0.0, 0.3333, 0.3445], ["H", 0.1667, 0.6667, 0.3224], ["H", 0.3333, 0.0, 0.3224], ["H", 0.1667, 0.1667, 0.3224], ["H", 0.3333, 0.5, 0.3224], ["H", 0.5, 0.8333, 0.3224], ["H", 0.5, 0.3333, 0.3224], ["H", 0.6667, 0.6667, 0.3224], ["H", 0.8333, 0.0, 0.3224], ["H", 0.6667, 0.1667, 0.3224], ["H", 0.8333, 0.5, 0.3224], ["H", 0.0, 0.8333, 0.3224], ["H", 0.0, 0.3333, 0.3224], ["Si", 0.0009, 0.5058, 0.9994], ["Si", 0.1682, 0.8374, 0.0001], ["Si", 0.0011, 0.0047, 0.9992], ["Si", 0.1681, 0.3373, 0.9993], ["Si", 0.3329, 0.67, 0.0005], ["Si", 0.3341, 0.1691, 0.0002], ["Si", 0.496, 0.5024, 0.0007], ["Si", 0.6679, 0.835, 0.9988], ["Si", 0.4993, 0.0013, 0.9994], ["Si", 0.6651, 0.3341, 0.0008], ["Si", 0.8295, 0.6673, 0.0004], ["Si", 0.8339, 0.1734, 0.9996], ["C", 0.1659, 0.6697, 0.0132], ["C", 0.3344, 0.0028, 0.0131], ["C", 0.1674, 0.1699, 0.0126], ["C", 0.3313, 0.5026, 0.0134], ["C", 0.5016, 0.8363, 0.0124], ["C", 0.5001, 0.3361, 0.0131], ["C", 0.6648, 0.6685, 0.0131], ["C", 0.8336, 0.0046, 0.0121], ["C", 0.6657, 0.1682, 0.0127], ["C", 0.8324, 0.5012, 0.0129], ["C", 0.9987, 0.8357, 0.0122], ["C", 0.0012, 0.3382, 0.0121], ["Si", 0.1664, 0.6669, 0.0519], ["Si", 0.3335, 0.0003, 0.0519], ["Si", 0.1667, 0.1672, 0.0517], ["Si", 0.3328, 0.5003, 0.0521], ["Si", 0.5006, 0.834, 0.0516], ["Si", 0.5001, 0.3338, 0.052], ["Si", 0.6664, 0.6672, 0.0519], ["Si", 0.8333, 0.0009, 0.0514], ["Si", 0.6664, 0.1666, 0.0519], ["Si", 0.8333, 0.5002, 0.0519], ["Si", 0.9998, 0.8339, 0.0516], ["Si", 0.0004, 0.3343, 0.0515], ["C", 0.1667, 0.5, 0.0648], ["C", 0.3333, 0.8333, 0.0648], ["C", 0.1667, 1.0, 0.0648], ["C", 0.3333, 0.3333, 0.0648], ["C", 0.5, 0.6667, 0.0648], ["C", 0.5, 0.1667, 0.0648], ["C", 0.6667, 0.5, 0.0648], ["C", 0.8333, 0.8333, 0.0648], ["C", 0.6667, 1.0, 0.0648], ["C", 0.8333, 0.3333, 0.0648], ["C", 0.0, 0.6667, 0.0648], ["C", 0.0, 0.1667, 0.0648], ["Si", 0.1667, 0.5, 0.1039], ["Si", 0.3333, 0.8333, 0.1039], ["Si", 0.1667, 1.0, 0.1039], ["Si", 0.3333, 0.3333, 0.1039], ["Si", 0.5, 0.6667, 0.1039], ["Si", 0.5, 0.1667, 0.1039], ["Si", 0.6667, 0.5, 0.1039], ["Si", 0.8333, 0.8333, 0.1039], ["Si", 0.6667, 1.0, 0.1039], ["Si", 0.8333, 0.3333, 0.1039], ["Si", 0.0, 0.6667, 0.1039], ["Si", 0.0, 0.1667, 0.1039], ["C", 0.1667, 0.6667, 0.1169], ["C", 0.3333, 0.0, 0.1169], ["C", 0.1667, 0.1667, 0.1169], ["C", 0.3333, 0.5, 0.1169], ["C", 0.5, 0.8333, 0.1169], ["C", 0.5, 0.3333, 0.1169], ["C", 0.6667, 0.6667, 0.1169], ["C", 0.8333, 0.0, 0.1169], ["C", 0.6667, 0.1667, 0.1169], ["C", 0.8333, 0.5, 0.1169], ["C", 0.0, 0.8333, 0.1169], ["C", 0.0, 0.3333, 0.1169], ["Si", 0.1667, 0.6667, 0.1558], ["Si", 0.3333, 0.0, 0.1558], ["Si", 0.1667, 0.1667, 0.1558], ["Si", 0.3333, 0.5, 0.1558], ["Si", 0.5, 0.8333, 0.1558], ["Si", 0.5, 0.3333, 0.1558], ["Si", 0.6667, 0.6667, 0.1558], ["Si", 0.8333, 0.0, 0.1558], ["Si", 0.6667, 0.1667, 0.1558], ["Si", 0.8333, 0.5, 0.1558], ["Si", 0.0, 0.8333, 0.1558], ["Si", 0.0, 0.3333, 0.1558], ["C", 1.0, 0.5, 0.1687], ["C", 0.1667, 0.8333, 0.1687], ["C", 0.0, 0.0, 0.1687], ["C", 0.1667, 0.3333, 0.1687], ["C", 0.3333, 0.6667, 0.1687], ["C", 0.3333, 0.1667, 0.1687], ["C", 0.5, 0.5, 0.1687], ["C", 0.6667, 0.8333, 0.1687], ["C", 0.5, 1.0, 0.1687], ["C", 0.6667, 0.3333, 0.1687], ["C", 0.8333, 0.6667, 0.1687], ["C", 0.8333, 0.1667, 0.1687], ["Si", 1.0, 0.5, 0.2077], ["Si", 0.1667, 0.8333, 0.2077], ["Si", 0.0, 0.0, 0.2077], ["Si", 0.1667, 0.3333, 0.2077], ["Si", 0.3333, 0.6667, 0.2077], ["Si", 0.3333, 0.1667, 0.2077], ["Si", 0.5, 0.5, 0.2077], ["Si", 0.6667, 0.8333, 0.2077], ["Si", 0.5, 1.0, 0.2077], ["Si", 0.6667, 0.3333, 0.2077], ["Si", 0.8333, 0.6667, 0.2077], ["Si", 0.8333, 0.1667, 0.2077], ["C", 0.1667, 0.6667, 0.2207], ["C", 0.3333, 0.0, 0.2207], ["C", 0.1667, 0.1667, 0.2207], ["C", 0.3333, 0.5, 0.2207], ["C", 0.5, 0.8333, 0.2207], ["C", 0.5, 0.3333, 0.2207], ["C", 0.6667, 0.6667, 0.2207], ["C", 0.8333, 0.0, 0.2207], ["C", 0.6667, 0.1667, 0.2207], ["C", 0.8333, 0.5, 0.2207], ["C", 0.0, 0.8333, 0.2207], ["C", 0.0, 0.3333, 0.2207], ["H", 0.1667, 0.6667, 0.2428], ["H", 0.3333, 0.0, 0.2428], ["H", 0.1667, 0.1667, 0.2428], ["H", 0.3333, 0.5, 0.2428], ["H", 0.5, 0.8333, 0.2428], ["H", 0.5, 0.3333, 0.2428], ["H", 0.6667, 0.6667, 0.2428], ["H", 0.8333, 0.0, 0.2428], ["H", 0.6667, 0.1667, 0.2428], ["H", 0.8333, 0.5, 0.2428], ["H", 0.0, 0.8333, 0.2428], ["H", 0.0, 0.3333, 0.2428], ["O", 0.9532, 0.7554, 0.9163], ["O", 0.0717, 0.6487, 0.7162], ["Zn", 0.4969, 0.9781, 0.7201], ["O", 0.8085, 0.9469, 0.8492], ["Zn", 0.4861, 0.518, 0.8934], ["Y", 0.1613, 0.3128, 0.6755], ["O", 0.1754, 0.1405, 0.9084], ["O", 0.5072, 0.5202, 0.601], ["O", 0.8359, 0.942, 0.9142], ["O", 0.1739, 0.8377, 0.9665], ["Y", 0.507, 0.2188, 0.628], ["Zn", 0.6604, 0.2915, 0.8853], ["Zn", 0.8337, 0.1822, 0.6694], ["O", 0.3321, 0.1735, 0.5987], ["O", 0.4873, 0.5013, 0.9671], ["Zn", 0.1961, 0.0017, 0.8264], ["O", 0.6469, 0.3057, 0.8455], ["Zn", 0.6336, 0.4752, 0.9493], ["Zn", 0.3907, 0.0203, 0.7757], ["Zn", 0.0665, 0.8242, 0.7322], ["O", 0.888, 0.7762, 0.7518], ["Zn", 0.6153, 0.6607, 0.788], ["O", 0.5588, 0.9414, 0.8727], ["Zn", 0.6526, 0.2885, 0.6836], ["Zn", 0.7084, 0.0576, 0.7797], ["Zn", 0.4078, 0.9833, 0.8863], ["O", 0.8281, 0.198, 0.8096], ["Zn", 0.8605, 0.5462, 0.7803], ["O", 0.8113, 0.7899, 0.6549], ["O", 0.2166, 0.8565, 0.762], ["O", 0.0776, 0.8005, 0.829], ["O", 0.9851, 0.5105, 0.8083], ["Zn", 0.2256, 0.2223, 0.7989], ["Zn", 0.8437, 0.3505, 0.9442], ["O", 0.995, 0.513, 0.9653], ["O", 0.2204, 0.671, 0.6535], ["Zn", 0.3131, 0.4773, 0.8378], ["O", 0.1111, 0.1171, 0.6481], ["Zn", 0.6027, 0.4852, 0.839], ["O", 0.3287, 0.6719, 0.5997], ["O", 0.4872, 0.1776, 0.9063], ["Zn", 0.9964, 0.6689, 0.6182], ["O", 0.1017, 0.8944, 0.6936], ["Zn", 0.8974, 0.9402, 0.7723], ["O", 0.2345, 0.337, 0.7678], ["Zn", 0.97, 0.4476, 0.7189], ["Zn", 0.5005, 0.6747, 0.6195], ["Zn", 0.343, 0.8486, 0.6304], ["Y", 0.8698, 0.7872, 0.8297], ["Zn", 0.2984, 0.0582, 0.6863], ["Zn", 0.1797, 0.0204, 0.6225], ["O", 0.5488, 0.6088, 0.7515], ["Zn", 0.7187, 0.6165, 0.7361], ["Zn", 0.6487, 0.0009, 0.6228], ["Zn", 0.1807, 0.1795, 0.9469], ["O", 0.2893, 0.2335, 0.7006], ["Zn", 0.3326, 0.208, 0.8828], ["O", 0.5783, 0.0921, 0.7562], ["Zn", 0.1642, 0.5169, 0.6237], ["O", 0.7076, 0.876, 0.794], ["O", 0.3293, 0.0164, 0.6474], ["O", 0.2229, 0.593, 0.7727], ["Y", 0.5595, 0.8413, 0.832], ["O", 0.6881, 0.1832, 0.6467], ["O", 0.9205, 0.0888, 0.6882], ["O", 0.6824, 0.8392, 0.9652], ["Zn", 0.9064, 0.1602, 0.7227], ["O", 0.1386, 0.3162, 0.8214], ["Zn", 0.3315, 0.5175, 0.946], ["O", 0.6728, 0.8471, 0.5985], ["O", 0.9983, 0.9998, 0.5986], ["O", 0.0011, 0.504, 0.5988], ["O", 0.308, 0.663, 0.8456], ["O", 0.0041, 0.0172, 0.9653], ["O", 0.3288, 0.0608, 0.8583], ["O", 0.8193, 0.4093, 0.9084], ["O", 0.8337, 0.1863, 0.9654], ["O", 0.8197, 0.6558, 0.9665], ["Zn", 0.9734, 0.9498, 0.6736], ["O", 0.1779, 0.3417, 0.9653], ["O", 0.5874, 0.3953, 0.6604], ["Zn", 0.2468, 0.7161, 0.7393], ["O", 0.9008, 0.1192, 0.7602], ["O", 0.6491, 0.5717, 0.9159], ["O", 0.6607, 0.3271, 0.9659], ["O", 0.5145, 0.6101, 0.8236], ["O", 0.8022, 0.2709, 0.7049], ["O", 0.6431, 0.4384, 0.7176], ["O", 0.497, 0.012, 0.6002], ["Y", 0.2013, 0.7167, 0.81], ["Zn", 0.8206, 0.3604, 0.826], ["Zn", 0.6697, 0.2851, 0.7372], ["O", 0.4937, 0.0009, 0.9654], ["Zn", 0.3623, 0.5514, 0.7595], ["O", 0.1683, 0.3527, 0.5995], ["Zn", 0.7466, 0.589, 0.6556], ["O", 0.1626, 0.838, 0.6006], ["Zn", 0.9414, 0.1206, 0.8274], ["O", 0.4416, 0.937, 0.8111], ["Zn", 0.4832, 0.1535, 0.9452], ["Zn", 0.8293, 0.8337, 0.6171], ["O", 0.4156, 0.3923, 0.8624], ["O", 0.4085, 0.7816, 0.7145], ["O", 0.6852, 0.3407, 0.5989], ["Zn", 0.0843, 0.7007, 0.6768], ["Zn", 0.7594, 0.7559, 0.9362], ["Zn", 0.2314, 0.2797, 0.7325], ["O", 0.8634, 0.4069, 0.7565], ["Zn", 0.7308, 0.9542, 0.885], ["Zn", 0.8472, 0.3393, 0.6217], ["Zn", 0.8243, 0.5873, 0.8947], ["Zn", 0.3978, 0.7028, 0.6772], ["Zn", 0.4848, 0.125, 0.83], ["O", 0.7447, 0.5911, 0.8024], ["O", 0.2899, 0.8167, 0.9084], ["O", 0.3319, 0.6716, 0.967], ["Zn", 0.3134, 0.6862, 0.8853], ["O", 0.8384, 0.675, 0.5984], ["O", 0.0956, 0.3537, 0.7187], ["O", 0.3553, 0.1458, 0.8015], ["O", 0.3528, 0.5643, 0.9081], ["O", 0.8348, 0.1603, 0.5999], ["Zn", 0.0081, 0.6879, 0.9476], ["O", 0.3379, 0.1724, 0.9664], ["O", 0.7655, 0.6261, 0.861], ["Zn", 0.0348, 0.9496, 0.9091], ["O", 0.92, 0.5779, 0.6525], ["O", 0.5167, 0.825, 0.6447], ["O", 0.0079, 0.3322, 0.646], ["O", 0.0302, 0.0204, 0.8064], ["Y", 0.0286, 0.356, 0.7805], ["Zn", 0.3346, 0.8276, 0.946], ["Zn", 0.8348, 0.0269, 0.9489], ["O", 0.377, 0.5102, 0.6778], ["Zn", 0.4837, 0.4244, 0.6932], ["Zn", 0.0233, 0.1828, 0.6192], ["O", 0.49, 0.1297, 0.7028]]}, "structure_after_r2scan": {"lattice_angstrom": [[9.228, 5.328, 0.0], [-9.228, 5.328, 0.0], [0.0, 0.0, 48.489]], "sites_fractional": [["Si", 0.0003, 0.4971, 0.5644], ["Si", 0.1655, 0.8321, 0.5656], ["Si", 0.9995, 0.9979, 0.5641], ["Si", 0.1689, 0.3358, 0.5658], ["Si", 0.3324, 0.6662, 0.5655], ["Si", 0.3332, 0.1674, 0.5653], ["Si", 0.5014, 0.5016, 0.5672], ["Si", 0.6681, 0.8342, 0.5642], ["Si", 0.4991, 0.0002, 0.5657], ["Si", 0.6708, 0.3338, 0.5658], ["Si", 0.8327, 0.6647, 0.5643], ["Si", 0.8333, 0.164, 0.5656], ["C", 0.1664, 0.6664, 0.5525], ["C", 0.3323, 0.999, 0.5528], ["C", 0.1666, 0.1673, 0.5526], ["C", 0.3348, 0.5009, 0.5527], ["C", 0.4998, 0.8336, 0.5527], ["C", 0.5021, 0.3346, 0.5535], ["C", 0.6668, 0.6666, 0.5523], ["C", 0.834, 0.9997, 0.5518], ["C", 0.6671, 0.1654, 0.5526], ["C", 0.8347, 0.4993, 0.552], ["C", 0.0005, 0.8322, 0.5519], ["C", 0.9999, 0.3311, 0.5523], ["Si", 0.1666, 0.6667, 0.5134], ["Si", 0.333, 0.9996, 0.5136], ["Si", 0.1667, 0.1671, 0.5135], ["Si", 0.3337, 0.5001, 0.5137], ["Si", 0.4998, 0.8333, 0.5135], ["Si", 0.5005, 0.3339, 0.514], ["Si", 0.6663, 0.6663, 0.5134], ["Si", 0.8334, 0.0001, 0.5131], ["Si", 0.6667, 0.1663, 0.5136], ["Si", 0.8334, 0.4996, 0.5132], ["Si", 0.0003, 0.8331, 0.5131], ["Si", 0.9997, 0.3326, 0.5134], ["C", 0.1667, 0.5, 0.5004], ["C", 0.3333, 0.8333, 0.5004], ["C", 0.1667, 1.0, 0.5004], ["C", 0.3333, 0.3333, 0.5004], ["C", 0.5, 0.6667, 0.5004], ["C", 0.5, 0.1667, 0.5004], ["C", 0.6667, 0.5, 0.5004], ["C", 0.8333, 0.8333, 0.5004], ["C", 0.6667, 1.0, 0.5004], ["C", 0.8333, 0.3333, 0.5004], ["C", 0.0, 0.6667, 0.5004], ["C", 0.0, 0.1667, 0.5004], ["Si", 0.1667, 0.5, 0.4613], ["Si", 0.3333, 0.8333, 0.4613], ["Si", 0.1667, 1.0, 0.4613], ["Si", 0.3333, 0.3333, 0.4613], ["Si", 0.5, 0.6667, 0.4613], ["Si", 0.5, 0.1667, 0.4613], ["Si", 0.6667, 0.5, 0.4613], ["Si", 0.8333, 0.8333, 0.4613], ["Si", 0.6667, 1.0, 0.4613], ["Si", 0.8333, 0.3333, 0.4613], ["Si", 0.0, 0.6667, 0.4613], ["Si", 0.0, 0.1667, 0.4613], ["C", 0.1667, 0.6667, 0.4483], ["C", 0.3333, 0.0, 0.4483], ["C", 0.1667, 0.1667, 0.4483], ["C", 0.3333, 0.5, 0.4483], ["C", 0.5, 0.8333, 0.4483], ["C", 0.5, 0.3333, 0.4483], ["C", 0.6667, 0.6667, 0.4483], ["C", 0.8333, 0.0, 0.4483], ["C", 0.6667, 0.1667, 0.4483], ["C", 0.8333, 0.5, 0.4483], ["C", 0.0, 0.8333, 0.4483], ["C", 0.0, 0.3333, 0.4483], ["Si", 0.1667, 0.6667, 0.4094], ["Si", 0.3333, 0.0, 0.4094], ["Si", 0.1667, 0.1667, 0.4094], ["Si", 0.3333, 0.5, 0.4094], ["Si", 0.5, 0.8333, 0.4094], ["Si", 0.5, 0.3333, 0.4094], ["Si", 0.6667, 0.6667, 0.4094], ["Si", 0.8333, 0.0, 0.4094], ["Si", 0.6667, 0.1667, 0.4094], ["Si", 0.8333, 0.5, 0.4094], ["Si", 0.0, 0.8333, 0.4094], ["Si", 0.0, 0.3333, 0.4094], ["C", 1.0, 0.5, 0.3965], ["C", 0.1667, 0.8333, 0.3965], ["C", 0.0, 0.0, 0.3965], ["C", 0.1667, 0.3333, 0.3965], ["C", 0.3333, 0.6667, 0.3965], ["C", 0.3333, 0.1667, 0.3965], ["C", 0.5, 0.5, 0.3965], ["C", 0.6667, 0.8333, 0.3965], ["C", 0.5, 1.0, 0.3965], ["C", 0.6667, 0.3333, 0.3965], ["C", 0.8333, 0.6667, 0.3965], ["C", 0.8333, 0.1667, 0.3965], ["Si", 1.0, 0.5, 0.3575], ["Si", 0.1667, 0.8333, 0.3575], ["Si", 0.0, 0.0, 0.3575], ["Si", 0.1667, 0.3333, 0.3575], ["Si", 0.3333, 0.6667, 0.3575], ["Si", 0.3333, 0.1667, 0.3575], ["Si", 0.5, 0.5, 0.3575], ["Si", 0.6667, 0.8333, 0.3575], ["Si", 0.5, 1.0, 0.3575], ["Si", 0.6667, 0.3333, 0.3575], ["Si", 0.8333, 0.6667, 0.3575], ["Si", 0.8333, 0.1667, 0.3575], ["C", 0.1667, 0.6667, 0.3445], ["C", 0.3333, 0.0, 0.3445], ["C", 0.1667, 0.1667, 0.3445], ["C", 0.3333, 0.5, 0.3445], ["C", 0.5, 0.8333, 0.3445], ["C", 0.5, 0.3333, 0.3445], ["C", 0.6667, 0.6667, 0.3445], ["C", 0.8333, 0.0, 0.3445], ["C", 0.6667, 0.1667, 0.3445], ["C", 0.8333, 0.5, 0.3445], ["C", 0.0, 0.8333, 0.3445], ["C", 0.0, 0.3333, 0.3445], ["H", 0.1667, 0.6667, 0.3224], ["H", 0.3333, 0.0, 0.3224], ["H", 0.1667, 0.1667, 0.3224], ["H", 0.3333, 0.5, 0.3224], ["H", 0.5, 0.8333, 0.3224], ["H", 0.5, 0.3333, 0.3224], ["H", 0.6667, 0.6667, 0.3224], ["H", 0.8333, 0.0, 0.3224], ["H", 0.6667, 0.1667, 0.3224], ["H", 0.8333, 0.5, 0.3224], ["H", 0.0, 0.8333, 0.3224], ["H", 0.0, 0.3333, 0.3224], ["Si", 0.0001, 0.5019, 0.9994], ["Si", 0.1681, 0.8345, 0.9999], ["Si", 0.0004, 0.0006, 0.9994], ["Si", 0.1667, 0.3327, 0.9993], ["Si", 0.3319, 0.6653, 0.0006], ["Si", 0.3343, 0.1666, 0.0], ["Si", 0.4963, 0.4997, 0.0006], ["Si", 0.6656, 0.8318, 0.9994], ["Si", 0.4985, 0.9972, 0.9995], ["Si", 0.6648, 0.3303, 0.0008], ["Si", 0.8292, 0.6648, 0.0002], ["Si", 0.8331, 0.1692, 0.9998], ["C", 0.1657, 0.6669, 0.013], ["C", 0.3339, 0.0003, 0.0129], ["C", 0.1669, 0.1663, 0.0126], ["C", 0.3307, 0.4987, 0.0133], ["C", 0.4998, 0.8326, 0.0126], ["C", 0.5, 0.3336, 0.013], ["C", 0.6647, 0.6661, 0.013], ["C", 0.8329, 0.0011, 0.0122], ["C", 0.6653, 0.1647, 0.0127], ["C", 0.8318, 0.4988, 0.0127], ["C", 0.9986, 0.8325, 0.012], ["C", 0.0004, 0.3348, 0.0121], ["Si", 0.1662, 0.6665, 0.0518], ["Si", 0.3334, 0.9999, 0.0518], ["Si", 0.1667, 0.1665, 0.0517], ["Si", 0.3326, 0.4996, 0.052], ["Si", 0.5001, 0.8333, 0.0517], ["Si", 0.5, 0.3333, 0.052], ["Si", 0.6662, 0.6666, 0.0519], ["Si", 0.8332, 0.0003, 0.0515], ["Si", 0.6662, 0.166, 0.0519], ["Si", 0.8331, 0.4998, 0.0518], ["Si", 0.9998, 0.8332, 0.0515], ["Si", 0.0003, 0.3338, 0.0515], ["C", 0.1667, 0.5, 0.0648], ["C", 0.3333, 0.8333, 0.0648], ["C", 0.1667, 1.0, 0.0648], ["C", 0.3333, 0.3333, 0.0648], ["C", 0.5, 0.6667, 0.0648], ["C", 0.5, 0.1667, 0.0648], ["C", 0.6667, 0.5, 0.0648], ["C", 0.8333, 0.8333, 0.0648], ["C", 0.6667, 1.0, 0.0648], ["C", 0.8333, 0.3333, 0.0648], ["C", 0.0, 0.6667, 0.0648], ["C", 0.0, 0.1667, 0.0648], ["Si", 0.1667, 0.5, 0.1039], ["Si", 0.3333, 0.8333, 0.1039], ["Si", 0.1667, 1.0, 0.1039], ["Si", 0.3333, 0.3333, 0.1039], ["Si", 0.5, 0.6667, 0.1039], ["Si", 0.5, 0.1667, 0.1039], ["Si", 0.6667, 0.5, 0.1039], ["Si", 0.8333, 0.8333, 0.1039], ["Si", 0.6667, 1.0, 0.1039], ["Si", 0.8333, 0.3333, 0.1039], ["Si", 0.0, 0.6667, 0.1039], ["Si", 0.0, 0.1667, 0.1039], ["C", 0.1667, 0.6667, 0.1169], ["C", 0.3333, 0.0, 0.1169], ["C", 0.1667, 0.1667, 0.1169], ["C", 0.3333, 0.5, 0.1169], ["C", 0.5, 0.8333, 0.1169], ["C", 0.5, 0.3333, 0.1169], ["C", 0.6667, 0.6667, 0.1169], ["C", 0.8333, 0.0, 0.1169], ["C", 0.6667, 0.1667, 0.1169], ["C", 0.8333, 0.5, 0.1169], ["C", 0.0, 0.8333, 0.1169], ["C", 0.0, 0.3333, 0.1169], ["Si", 0.1667, 0.6667, 0.1558], ["Si", 0.3333, 0.0, 0.1558], ["Si", 0.1667, 0.1667, 0.1558], ["Si", 0.3333, 0.5, 0.1558], ["Si", 0.5, 0.8333, 0.1558], ["Si", 0.5, 0.3333, 0.1558], ["Si", 0.6667, 0.6667, 0.1558], ["Si", 0.8333, 0.0, 0.1558], ["Si", 0.6667, 0.1667, 0.1558], ["Si", 0.8333, 0.5, 0.1558], ["Si", 0.0, 0.8333, 0.1558], ["Si", 0.0, 0.3333, 0.1558], ["C", 1.0, 0.5, 0.1687], ["C", 0.1667, 0.8333, 0.1687], ["C", 0.0, 0.0, 0.1687], ["C", 0.1667, 0.3333, 0.1687], ["C", 0.3333, 0.6667, 0.1687], ["C", 0.3333, 0.1667, 0.1687], ["C", 0.5, 0.5, 0.1687], ["C", 0.6667, 0.8333, 0.1687], ["C", 0.5, 1.0, 0.1687], ["C", 0.6667, 0.3333, 0.1687], ["C", 0.8333, 0.6667, 0.1687], ["C", 0.8333, 0.1667, 0.1687], ["Si", 1.0, 0.5, 0.2077], ["Si", 0.1667, 0.8333, 0.2077], ["Si", 0.0, 0.0, 0.2077], ["Si", 0.1667, 0.3333, 0.2077], ["Si", 0.3333, 0.6667, 0.2077], ["Si", 0.3333, 0.1667, 0.2077], ["Si", 0.5, 0.5, 0.2077], ["Si", 0.6667, 0.8333, 0.2077], ["Si", 0.5, 1.0, 0.2077], ["Si", 0.6667, 0.3333, 0.2077], ["Si", 0.8333, 0.6667, 0.2077], ["Si", 0.8333, 0.1667, 0.2077], ["C", 0.1667, 0.6667, 0.2207], ["C", 0.3333, 0.0, 0.2207], ["C", 0.1667, 0.1667, 0.2207], ["C", 0.3333, 0.5, 0.2207], ["C", 0.5, 0.8333, 0.2207], ["C", 0.5, 0.3333, 0.2207], ["C", 0.6667, 0.6667, 0.2207], ["C", 0.8333, 0.0, 0.2207], ["C", 0.6667, 0.1667, 0.2207], ["C", 0.8333, 0.5, 0.2207], ["C", 0.0, 0.8333, 0.2207], ["C", 0.0, 0.3333, 0.2207], ["H", 0.1667, 0.6667, 0.2428], ["H", 0.3333, 0.0, 0.2428], ["H", 0.1667, 0.1667, 0.2428], ["H", 0.3333, 0.5, 0.2428], ["H", 0.5, 0.8333, 0.2428], ["H", 0.5, 0.3333, 0.2428], ["H", 0.6667, 0.6667, 0.2428], ["H", 0.8333, 0.0, 0.2428], ["H", 0.6667, 0.1667, 0.2428], ["H", 0.8333, 0.5, 0.2428], ["H", 0.0, 0.8333, 0.2428], ["H", 0.0, 0.3333, 0.2428], ["O", 0.9681, 0.7346, 0.9135], ["O", 0.0616, 0.5972, 0.7152], ["Zn", 0.4854, 0.9298, 0.7196], ["O", 0.8033, 0.8896, 0.85], ["Zn", 0.4793, 0.4799, 0.8943], ["Y", 0.1546, 0.2786, 0.6759], ["O", 0.1691, 0.1167, 0.9091], ["O", 0.506, 0.5116, 0.6007], ["O", 0.8291, 0.9213, 0.9154], ["O", 0.1741, 0.8341, 0.9661], ["Y", 0.504, 0.1963, 0.6269], ["Zn", 0.6579, 0.2627, 0.8848], ["Zn", 0.8302, 0.1487, 0.6685], ["O", 0.3308, 0.1641, 0.5989], ["O", 0.4904, 0.4994, 0.9668], ["Zn", 0.1904, 0.946, 0.8267], ["O", 0.6374, 0.2538, 0.8447], ["Zn", 0.6349, 0.4674, 0.9499], ["Zn", 0.3792, 0.961, 0.7757], ["Zn", 0.0586, 0.7728, 0.7314], ["O", 0.8793, 0.7384, 0.7485], ["Zn", 0.6074, 0.6101, 0.788], ["O", 0.5635, 0.9169, 0.8701], ["Zn", 0.6412, 0.2459, 0.6834], ["Zn", 0.6984, 0.0044, 0.7793], ["Zn", 0.4119, 0.9511, 0.8867], ["O", 0.8199, 0.1393, 0.8102], ["Zn", 0.8475, 0.4797, 0.7819], ["O", 0.8121, 0.7585, 0.6538], ["O", 0.2055, 0.7984, 0.7615], ["O", 0.074, 0.7447, 0.8286], ["O", 0.9783, 0.4504, 0.8091], ["Zn", 0.218, 0.1655, 0.7996], ["Zn", 0.8448, 0.34, 0.9447], ["O", 0.9933, 0.5065, 0.9653], ["O", 0.2178, 0.6427, 0.6529], ["Zn", 0.3046, 0.4245, 0.8389], ["O", 0.1056, 0.0897, 0.648], ["Zn", 0.5916, 0.4325, 0.8395], ["O", 0.3289, 0.6673, 0.5995], ["O", 0.485, 0.1469, 0.9061], ["Zn", 0.9923, 0.6551, 0.617], ["O", 0.0956, 0.8495, 0.6928], ["Zn", 0.8871, 0.8883, 0.7719], ["O", 0.2229, 0.2744, 0.768], ["Zn", 0.9566, 0.397, 0.7199], ["Zn", 0.5003, 0.6648, 0.6186], ["Zn", 0.3399, 0.8267, 0.6304], ["Y", 0.8664, 0.7316, 0.83], ["Zn", 0.2922, 0.0181, 0.6857], ["Zn", 0.1783, 0.0041, 0.6215], ["O", 0.5395, 0.5592, 0.7517], ["Zn", 0.7119, 0.57, 0.736], ["Zn", 0.6475, 0.9885, 0.6218], ["Zn", 0.1779, 0.1698, 0.947], ["O", 0.2818, 0.1914, 0.6998], ["Zn", 0.3229, 0.1632, 0.8836], ["O", 0.5673, 0.038, 0.7566], ["Zn", 0.1641, 0.4982, 0.6224], ["O", 0.6981, 0.825, 0.7943], ["O", 0.3274, 0.9931, 0.6468], ["O", 0.2124, 0.5345, 0.7724], ["Y", 0.5544, 0.7909, 0.8322], ["O", 0.6862, 0.1621, 0.6472], ["O", 0.9121, 0.0497, 0.6874], ["O", 0.675, 0.8347, 0.9656], ["Zn", 0.8914, 0.1096, 0.7224], ["O", 0.1334, 0.2614, 0.8219], ["Zn", 0.3273, 0.5061, 0.9465], ["O", 0.6727, 0.8402, 0.5986], ["O", 0.9948, 0.9906, 0.5984], ["O", 0.0025, 0.4937, 0.5986], ["O", 0.3051, 0.6133, 0.8463], ["O", 0.0019, 0.0086, 0.9654], ["O", 0.3213, 0.0177, 0.8588], ["O", 0.8122, 0.3811, 0.9083], ["O", 0.8331, 0.1775, 0.9654], ["O", 0.8187, 0.6537, 0.9659], ["Zn", 0.9735, 0.9164, 0.6732], ["O", 0.1739, 0.3316, 0.9653], ["O", 0.5833, 0.364, 0.6611], ["Zn", 0.2369, 0.6586, 0.7386], ["O", 0.8895, 0.0665, 0.7599], ["O", 0.6497, 0.5612, 0.9158], ["O", 0.6605, 0.3198, 0.9659], ["O", 0.5082, 0.5562, 0.8238], ["O", 0.7907, 0.2232, 0.7051], ["O", 0.6323, 0.3897, 0.7184], ["O", 0.4968, 0.0029, 0.5999], ["Y", 0.1944, 0.6579, 0.8099], ["Zn", 0.8141, 0.3003, 0.8271], ["Zn", 0.6534, 0.23, 0.7368], ["O", 0.4932, 0.9929, 0.9654], ["Zn", 0.3496, 0.4863, 0.7598], ["O", 0.1672, 0.3409, 0.5996], ["Zn", 0.7386, 0.5567, 0.6538], ["O", 0.1589, 0.8275, 0.6004], ["Zn", 0.9347, 0.0633, 0.8275], ["O", 0.4308, 0.8801, 0.8113], ["Zn", 0.4828, 0.1449, 0.9456], ["Zn", 0.8274, 0.8217, 0.6169], ["O", 0.4114, 0.3494, 0.864], ["O", 0.4001, 0.7348, 0.7141], ["O", 0.6832, 0.3322, 0.5994], ["Zn", 0.0728, 0.6551, 0.6759], ["Zn", 0.7317, 0.7382, 0.9381], ["Zn", 0.2131, 0.2207, 0.7321], ["O", 0.8515, 0.3472, 0.7573], ["Zn", 0.7309, 0.9245, 0.8841], ["Zn", 0.8488, 0.3365, 0.6241], ["Zn", 0.8242, 0.5646, 0.896], ["Zn", 0.3939, 0.6673, 0.6759], ["Zn", 0.4766, 0.0691, 0.8304], ["O", 0.744, 0.5471, 0.8011], ["O", 0.2994, 0.7858, 0.9086], ["O", 0.3304, 0.6618, 0.967], ["Zn", 0.3031, 0.6453, 0.8856], ["O", 0.8361, 0.6647, 0.5981], ["O", 0.0858, 0.3054, 0.7205], ["O", 0.3472, 0.0886, 0.8016], ["O", 0.3377, 0.518, 0.9078], ["O", 0.8343, 0.1559, 0.5999], ["Zn", 0.0068, 0.6808, 0.948], ["O", 0.34, 0.1702, 0.966], ["O", 0.7612, 0.5648, 0.8601], ["Zn", 0.0239, 0.9264, 0.9106], ["O", 0.9104, 0.539, 0.6497], ["O", 0.5145, 0.8069, 0.6452], ["O", 0.0044, 0.3057, 0.6471], ["O", 0.022, 0.9636, 0.8065], ["Y", 0.0195, 0.2978, 0.7802], ["Zn", 0.3344, 0.8189, 0.9466], ["Zn", 0.8338, 0.0178, 0.9493], ["O", 0.3702, 0.4733, 0.6784], ["Zn", 0.4757, 0.3844, 0.6934], ["Zn", 0.0196, 0.1677, 0.6187], ["O", 0.4819, 0.0862, 0.704]]}, "definitions": "The barrier for holes is the channel's valence edge less the insulator's, and that for electrons is the insulator's conduction edge less the channel's. By our own rule, the glass's valence edge passes over one filled level for every 20 anions, which in oxides usually puts it 0.2 to 0.7 eV under the highest, and with nitrogen can put it further. Its conduction edge passes over up to as many empty levels that are spread over fewer than ten atoms.", "run_times": ["r²SCAN and HSE06 on the channel's crystal (8 atoms): 8 s on 16 vCPUs (Intel Xeon).", "melt, quench and vibrations of the glass with PET-MAD, 6 runs (131 atoms): 2,338 to 2,551 s each on 4 vCPUs (AMD EPYC).", "r²SCAN relaxation of the glass in the DFT code, 6 runs (131 atoms): 335 to 768 s each on 16 vCPUs (Intel Xeon).", "levels of the glass in the DFT code, once with HSE06 and twice with dielectric-dependent PBE0, 6 runs (131 atoms): 613 to 1,417 s each on 16 vCPUs (AMD EPYC, Intel Xeon).", "melt and quench of the insulator on the channel with PET-MAD, 10 runs (305 atoms): 718 to 2,008 s each on 16 vCPUs (AMD EPYC, Intel Xeon).", "r²SCAN relaxation of the stack in the DFT code, 10 runs (401 atoms): 384 to 842 s each on 16 vCPUs (Intel Xeon)."]}